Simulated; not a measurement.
{"formula": "MgIr5Zn6", "space_group": "Immm", "property": "relaxed structure and formation energy", "method": {"name": "r²SCAN", "program": "our DFT code", "known_error": "On alloys and other crystals with few anions or none in our tests, it missed measured formation enthalpies by 0.05 eV per atom and volumes by 1.5% on average. Its competing phases and elements may have used any of our builds. Put on one zero, their energies agreed within 0.13 meV per atom in nine of ten, but about one magnetic run in fifty ended in another state."}, "notes": ["A learned potential took the relaxation's first steps, and DFT finished it. No distortion of lower symmetry was looked for, except any that an order of spins or orbitals brings, so the crystal may be unstable against one.", "The values with spin–orbit coupling rest on a further run, with no atom moved. All the others leave it out. In our tests on six compounds, our DFT code and VASP differed by 0.01 eV per atom on average in the coupling's effect on the formation energy.", "The hull is built from a list of measured and predicted phases of these elements, in the same method. Most of those were relaxed by a learned potential and then loosely by DFT, which in a few left the potential's cell as it was.", "In our tests the cohesive energies of 22 transition metals missed by 0.4 eV per atom on average, and a compound carries its elements' errors in proportion.", "The states at the Fermi level are averaged over about 0.1 eV.", "A label such as Ir1 counts that element's sites, in the structure's order.", "The formation energy is relative to hcp Mg, fcc Ir and hcp Zn.", "Our list of phases has no other structure of this formula, so none was compared."], "structure": {"cell": {"a": 4.257, "b": 6.078, "c": 12.797}, "sites": [["Mg", "2a", 0, 0, 0], ["Ir", "2d", 0.5, 0, 0.5], ["Ir", "4i", 0, 0, 0.3355], ["Ir", "4j", 0.5, 0, 0.1568], ["Zn", "4h", 0, 0.2364, 0.5], ["Zn", "8l", 0, 0.2566, 0.1732]], "relaxed_in": "r²SCAN", "before_relaxation": {"source": "a calculated one from the Alexandria database", "space_group": "Immm", "cell": {"a": 4.297, "b": 6.156, "c": 12.952}, "sites": [["Mg", "2a", 0, 0, 0], ["Ir", "2d", 0.5, 0, 0.5], ["Ir", "4i", 0, 0, 0.336], ["Ir", "4j", 0.5, 0, 0.1566], ["Zn", "4h", 0, 0.2372, 0.5], ["Zn", "8l", 0, 0.2565, 0.1733]]}}, "values": {"formation_energy_eV_per_atom": -0.259, "energy_above_hull_meV_per_atom": 49, "cohesive_energy_eV_per_atom": 4.11, "band_gap_eV": 0.0, "states_at_fermi_level_per_eV_per_atom": 0.28, "unenhanced_sommerfeld_coefficient_mJ_per_K2_per_mol_of_atoms": 0.66, "density_g_per_cm3": 13.82, "volume_Å3_per_atom": 13.8, "magnetic_order": "none", "formation_energy_with_spin_orbit_eV_per_atom": -0.238, "band_gap_with_spin_orbit_eV": 0.0, "states_at_fermi_level_with_spin_orbit_per_eV_per_atom": 0.32, "dimensions_of_bonding": 3, "is_polar": false, "nearest_neighbours_Å": {"Ir–Zn": 2.55, "Mg–Zn": 2.66}, "neighbours": {"Mg": "8 Zn (4 at 2.66 and 4 at 2.71 Å) and 6 Ir (4 at 2.93 and 2 at 3.04 Å)", "Ir1": "8 Zn (4 at 2.57 and 4 at 2.66 Å), 4 Ir at 2.99 Å and 2 Mg at 3.04 Å", "Ir2": "8 Zn (2 at 2.55, 4 at 2.59 and 2 at 2.60 Å) and 6 Ir (2 at 2.99, 2 at 3.04 and 2 at 3.12 Å)", "Ir3": "8 Zn (2 at 2.57, 2 at 2.63 and 4 at 2.65 Å), 2 Mg at 2.93 Å and 4 Ir (2 at 3.04 and 2 at 3.12 Å)", "Zn1": "6 Ir (2 at 2.55 and 4 at 2.57 Å), 2 Mg at 2.66 Å and 5 Zn (1 at 2.87 and 4 at 3.07 Å)", "Zn2": "7 Ir at 2.59 to 2.66 Å, 1 Mg at 2.71 Å and 6 Zn at 2.90 to 3.12 Å"}, "lowest_mixture_of_other_formulas": [{"formula": "Ir4Zn9", "space_group": "I4/mmm", "share_of_atoms": 0.722, "formation_energy_eV_per_atom": -0.305, "structure_is_from": "our own calculations"}, {"formula": "MgIr3", "space_group": "Imm2", "share_of_atoms": 0.185, "formation_energy_eV_per_atom": -0.28, "structure_is_by_analogy": true}, {"formula": "Mg2Ir3", "space_group": "C2/m", "share_of_atoms": 0.093, "formation_energy_eV_per_atom": -0.377, "structure_is_from": "the Materials Project"}], "energy_above_that_mixture_meV_per_atom": 49}, "notes_on_the_results": {"notes": ["No lower state came from starting with parallel spins."]}, "run_times": {"relaxation_and_ground_state": ["The learned potential PET-MAD, first guess at the structure, which DFT may not use (12 atoms): 13 s on 4 vCPUs (AMD EPYC).", "Our DFT code, r²SCAN single point, 5 runs (12 atoms): from 13 s (192 k-points, light settings) to 33 s (540 k-points) on 4 vCPUs (Intel Xeon), summing to 1.8 min.", "Our DFT code, r²SCAN relaxation (12 atoms, 240 k-points, 5 steps): 15 s on 16 vCPUs (Intel Xeon).", "Our DFT code, r²SCAN single point with band energies (12 atoms, 243 k-points, bands at 210 k-points): 30 s on 16 vCPUs (Intel Xeon).", "Our DFT code, r²SCAN single point with density of states (12 atoms, 135 k-points, 1,080-point k-mesh for the density of states): 12 s on 16 vCPUs (Intel Xeon).", "Our DFT code, r²SCAN+SOC single point with density of states (12 atoms, 135 k-points, 1,080-point k-mesh for the density of states): 49 s on 16 vCPUs (Intel Xeon).", "Together these used 36 vCPU-minutes."]}}